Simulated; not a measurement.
{"formula": "Fe2V3O8", "space_group": "Cmc2_1", "property": "magnetic ordering temperature, exchange couplings and magnons", "method": {"name": "r²SCAN linear response, with a classical Monte Carlo", "program": "The DFT code and UppASD 6.0.2"}, "notes": ["These values belong to the calculated collinear order, which may well not be the real one, and another order would have others.", "The spins are turned slightly, with all the electrons free to relax, and the energy is mapped on E = −Σ J e·e over pairs of unit vectors, so a positive J favours parallel spins.", "The response leaves out the U with which the crystal was relaxed.", "The model leaves out anisotropy, which can hold a collinear order against a small gain.", "The Curie–Weiss temperature is much rougher than an ordering temperature, and can have the wrong sign where couplings compete.", "A coupling's neighbours are the number of such pairs that an atom of its first site has, on average.", "An element's sites are numbered as they come in the structure.", "The remaining notes are on the crystal's structure and ground state.", "In our tests on oxides, the gap in r²SCAN with a U missed measured ones by 0.5 eV on average, and was about as often too wide as too narrow.", "r²SCAN+U can choose the wrong magnetic order, or give one to a crystal that really has none.", "With a U, an order of the d orbitals can distort a crystal far more than it really does."], "caution": "Some of these results are doubtful; see the notes after them.", "values": {"neel_temperature_K": null, "mean_field_temperature_K": null, "curie_weiss_temperature_K": -545, "model_keeps_the_order": false, "magnon_bandwidth_meV": null, "mean_spins_with_what_they_induce_μB": {"Fe2": 4.63, "Fe1": 4.56, "V2": 1.6, "V1": 1.24}, "chief_couplings": [{"pair": "V2–V1", "distance_Å": 2.74, "neighbours": 1, "spins": "parallel", "J_meV": 46.5}, {"pair": "V2–V1", "distance_Å": 3.07, "neighbours": 1, "spins": "parallel", "J_meV": -0.9}, {"pair": "V2–V2", "distance_Å": 2.92, "neighbours": 1, "spins": "parallel", "J_meV": -10.0}, {"pair": "V2–V2", "distance_Å": 3.03, "neighbours": 1, "spins": "parallel", "J_meV": -18.6}, {"pair": "Fe1–V1", "distance_Å": 3.15, "neighbours": 1, "spins": "parallel", "J_meV": 0.41}, {"pair": "Fe1–V1", "distance_Å": 3.62, "neighbours": 2, "spins": "opposed", "J_meV": -23.4}, {"pair": "Fe1–V2", "distance_Å": 3.21, "neighbours": 2, "spins": "parallel", "J_meV": -2.5}, {"pair": "Fe1–V2", "distance_Å": 3.47, "neighbours": 2, "spins": "opposed", "J_meV": -22.2}, {"pair": "Fe1–V2", "distance_Å": 3.51, "neighbours": 2, "spins": "opposed", "J_meV": -19.9}, {"pair": "Fe2–V2", "distance_Å": 3.41, "neighbours": 2, "spins": "parallel", "J_meV": -25.7}, {"pair": "Fe2–Fe1", "distance_Å": 3.52, "neighbours": 3, "spins": "opposed", "J_meV": -24.5}, {"pair": "Fe2–V1", "distance_Å": 3.39, "neighbours": 2, "spins": "opposed", "J_meV": -19.0}]}, "structure": {"cell": {"a": 5.958, "b": 9.959, "c": 9.265}, "sites": [["Fe", "4a", 0, 0.1669, 0], ["Fe", "4a", 0, 0.172, 0.3951], ["V", "4a", 0, 0.3468, 0.7209], ["V", "8b", 0.2454, 0.4212, 0.2095], ["O", "4a", 0, 0.0125, 0.8426], ["O", "4a", 0, 0.1741, 0.6021], ["O", "4a", 0, 0.3302, 0.1176], ["O", "4a", 0, 0.494, 0.8291], ["O", "8b", 0.224, 0.2438, 0.8444], ["O", "8b", 0.2498, 0.0827, 0.1063]], "relaxed_in": "r²SCAN+U (U = 2.5 eV on Fe and 1 eV on V)", "starting_structure": "a calculated one from the Materials Project"}, "ground_state": {"method": "r²SCAN+U", "program": "dft", "energy_above_hull_meV_per_atom": 20, "magnetic_order": "antiferromagnetic", "kind_of_order_is_decided_in_this_method": null}, "notes_on_the_results": {"notes": ["In this calculation it is an insulator, with a gap of 0.27 eV. That is judged on a k-mesh, between whose points so narrow a gap may close. The moments on O2 (0.21 μB), O6 (0.10 μB) and O3 (0.11 μB) count as induced, and not as spins. Induced moments are by Hirshfeld's partitioning.", "All of one atom's couplings add up to: Fe2 +104, Fe1 +199, V2 +53.8, V1 +183 meV. In such a sum each counts as positive where it favours this order. The model fades them out between 7 and 14 Å, and each sum is of the faded ones, though the chief couplings are given whole. Couplings that aren't listed change these sums markedly. In the model, parallel spins lie 119 meV per spin above this order, with the structure held.", "Cooled in UppASD, the model ends in a spiral or canted state, 1.0 meV per spin below this order. That gain is 1.7% of the cooled state's energy. In that state the Fe2–V2 pairs at 3.41 Å that are parallel in this order have a mean cosine of +0.14, and the Fe2–Fe1 pairs at 3.52 Å that are opposed in this order have a mean cosine of −0.69.", "In a classical Monte Carlo (UppASD) the cooled state orders at 294 K, against 530 K in mean field. Since that state isn't the collinear order that was calculated, neither of its temperatures is given as a value. Couplings from small turns may not hold so far from the calculated order, so they suggest only that turning some spins would lower it.", "The response is on a k-mesh of 108 points, with a smearing of 0.05 eV.", "With the same couplings, quantum spins that all had one S would have mean-field and Curie–Weiss temperatures (S + 1)/S times as large as these classical ones. But the model's moments differ in size, and if the real spins do too, no such factor holds.", "For Cr, Mn, Fe and Ni, r²SCAN's couplings are usually too strong (judging by Alaei et al., arXiv:2504.15764). Classical spins order too low, which partly hides that in the temperature.", "The remaining notes are on the crystal's structure and ground state.", "Whether the kind of order is decided isn't given, since it didn't pass our checks.", "The crystal's relaxation began in space group P6_3mc with 26 atoms in the primitive cell, and didn't keep that symmetry."]}, "run_times": {"this_property": ["r²SCAN single point (26 atoms, 75 k-points, spin-polarised, light settings): 43 s on 16 vCPUs (Intel Xeon).", "r²SCAN single point with exchange couplings (26 atoms, 108 k-points, spin-polarised): 9.5 min on 16 vCPUs (Intel Xeon).", "UppASD, classical Heisenberg Monte Carlo temperature scan with the model's ground state (10 spins and 2,102 couplings per cell, supercells of some thousands of spins): 9.2 min on 2 vCPUs (AMD EPYC).", "Together these used 3.0 vCPU-hours."]}}